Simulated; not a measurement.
{"formula": "Rb2ThUN4", "space_group": "P2/m", "property": "band gap", "method": {"name": "HSE06, without phonons or spin–orbit coupling, but for the values that name the coupling", "program": "dft", "known_error": "In our three tests on gaps that end in an empty f level, HSE06 without spin–orbit coupling lay 0 to 1.1 eV above the measured optical gap."}, "notes": ["The change that spin–orbit coupling makes to the gap is from HSE06 made self-consistent with it.", "Coordinates of k are in the reciprocal axes of the conventional cell.", "The remaining notes are on the crystal's structure and ground state.", "In our tests against measurement, r²SCAN bound U₂N₃ too strongly, by 0.12 to 0.15 eV per atom, though it had UN's formation energy right."], "values": {"band_gap_eV": 2.39, "gap_type": "indirect", "valence_top_at": "Γ", "conduction_bottom_at": "zone-boundary point k = (0, 0.5, 0.5)", "least_direct_gap_eV": 2.52, "least_direct_gap_at": "zone-boundary point k = (0, 0.5, 0)", "band_gap_with_spin_orbit_eV": 1.98, "least_direct_gap_with_spin_orbit_eV": 2.32}, "structure": {"cell": {"a": 6.253, "b": 3.648, "c": 7.027, "beta": 107.17}, "sites": [["Rb", "1a", 0, 0, 0], ["Rb", "1e", 0.5, 0.5, 0], ["Th", "1f", 0, 0.5, 0.5], ["U", "1g", 0.5, 0, 0.5], ["N", "2m", 0.2532, 0, 0.6531], ["N", "2n", 0.3, 0.5, 0.3449]], "relaxed_in": "r²SCAN", "starting_structure": "a calculated one from the Alexandria database"}, "ground_state": {"method": "r²SCAN", "program": "dft", "energy_above_hull_meV_per_atom": 1, "band_gap_eV": 1.35, "band_gap_with_spin_orbit_eV": 1.0, "magnetic_order": "none"}, "run_times": {"this_property": ["HSE06 single point with band energies, 2 runs (8 atoms): 32 s (45 k-points, bands at 3 k-points) and 1.8 min (96 k-points, bands at 7 k-points) on 16 vCPUs (Intel Xeon).", "HSE06+SOC single point with band energies (8 atoms, 45 k-points, bands at 3 k-points): 3.8 min on 16 vCPUs (Intel Xeon).", "Together these used 98 vCPU-minutes."]}}